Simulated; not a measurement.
{"material": "amorphous Zr₄₇Hf₂₉Y₁₉Ti₅ oxide", "nominal_atomic_percent": {"Hf": 9.98, "O": 65.58, "Ti": 1.72, "Y": 6.54, "Zr": 16.18}, "how_its_cells_were_made": "The learned potential PET-MAD-S 1.6 cooled 6 melts of about 99 atoms (starting temperature 4200 to 4500 K) at 91 to 99 K/ps, with its pressure corrected to DFT's, to 45% of their starting temperature, and then to 300 K in a few ps. VASP, in r²SCAN+rVV10 without spin, then relaxed each glass's atoms and volume at 0 K. Springs kept the hot anions from pairing. So fast a quench leaves more disorder than a real glass has, and the composition may really crystallise or unmix.", "cell": "Number 3 of 6. One cell's values scatter about the glass's.", "atoms_in_the_cell": {"Hf": 10, "O": 66, "Ti": 1, "Y": 8, "Zr": 16}, "structure": {"method": "A learned potential's quench, last relaxed in r²SCAN+rVV10 by our DFT code.", "cubic_cell_side_angstrom": 10.945, "positions_angstrom": {"Hf": [[2.33, 5.72, 6.08], [2.27, 1.49, 1.62], [5.47, 10.1, 1.84], [3.05, 2.6, 7.89], [2.79, 8.24, 4.13], [2.03, 10.85, 9.54], [7.76, 2.0, 8.17], [3.47, 4.86, 3.01], [10.68, 2.42, 10.03], [5.39, 6.84, 6.35]], "O": [[6.34, 3.41, 8.25], [1.3, 9.7, 7.8], [1.03, 2.68, 0.56], [9.34, 7.29, 4.41], [1.79, 1.81, 3.6], [0.93, 6.51, 7.46], [7.63, 0.69, 9.69], [4.03, 2.47, 6.23], [4.13, 6.48, 4.38], [9.22, 10.19, 0.41], [0.98, 10.9, 1.97], [4.51, 6.27, 1.95], [1.67, 3.92, 6.96], [5.87, 1.52, 4.06], [10.69, 0.29, 9.45], [7.47, 10.68, 2.48], [1.76, 5.5, 1.95], [3.04, 0.71, 10.93], [1.42, 9.23, 10.74], [6.76, 5.55, 5.74], [7.28, 8.66, 9.74], [2.17, 4.43, 4.49], [7.63, 5.38, 10.36], [10.58, 4.7, 5.36], [1.87, 6.6, 10.4], [10.2, 8.17, 9.35], [1.19, 7.01, 4.74], [7.99, 3.38, 4.87], [1.58, 8.17, 2.46], [10.11, 7.4, 1.55], [3.45, 3.3, 1.62], [10.06, 9.65, 3.11], [4.58, 6.4, 10.3], [8.5, 8.64, 7.4], [3.21, 7.76, 6.24], [5.97, 0.87, 0.8], [9.16, 2.53, 0.37], [7.05, 1.47, 6.38], [2.34, 10.02, 4.79], [4.78, 10.44, 5.82], [6.7, 8.33, 2.18], [0.45, 4.26, 9.45], [9.23, 3.22, 8.7], [7.15, 5.8, 3.07], [5.03, 3.83, 3.66], [10.39, 2.48, 6.68], [10.13, 1.57, 4.15], [5.36, 8.68, 7.5], [6.0, 3.77, 0.62], [1.36, 1.75, 8.68], [8.91, 0.22, 7.6], [9.7, 4.94, 2.89], [10.68, 10.05, 5.74], [4.07, 0.71, 2.47], [3.74, 3.72, 9.39], [3.28, 8.74, 9.03], [8.08, 10.36, 4.84], [7.58, 2.41, 2.34], [1.48, 1.21, 5.93], [3.47, 0.48, 8.15], [9.21, 5.87, 7.09], [4.17, 5.27, 6.74], [4.22, 8.81, 2.85], [4.82, 9.14, 0.25], [6.18, 6.43, 8.3], [6.42, 8.03, 4.8]], "Ti": [[5.79, 7.0, 3.14]], "Y": [[2.2, 4.5, 10.84], [3.71, 0.98, 4.7], [8.1, 4.44, 1.36], [3.15, 7.75, 0.86], [8.3, 6.8, 8.87], [5.88, 3.5, 5.79], [6.89, 10.06, 6.52], [10.32, 7.91, 6.28]], "Zr": [[3.46, 9.64, 7.06], [0.01, 0.52, 7.2], [0.47, 10.94, 4.03], [8.58, 5.28, 4.77], [8.9, 9.88, 9.24], [5.72, 4.72, 9.76], [10.57, 4.4, 7.53], [7.99, 0.92, 0.81], [0.67, 2.93, 5.01], [5.33, 8.08, 9.49], [7.88, 1.43, 4.23], [0.17, 6.38, 2.93], [8.18, 8.88, 3.53], [5.41, 2.44, 2.13], [10.85, 9.24, 1.22], [1.26, 7.83, 9.06]]}}, "density": {"method": "The volume that VASP's r²SCAN+rVV10 gave after the learned potential's quench.", "known_error": "It was 4% from the measured density (root mean square) in 45 oxide glasses and dense films.", "g_per_cm3": 6.41}, "thermal_conductivity": {"method": "Calculated by the harmonic theory of Allen and Feldman, in r²SCAN+rVV10 without spin, by our plane-wave PAW DFT code. That relaxed the cell's atoms again at its volume, to 0.003 eV/Å, and found its force constants by perturbation theory, at 500 eV and Γ. They were interpolated to 4×4×4 wavevectors, with the long-ranged forces of the Born charges. A mode's diffusivity sums its couplings to the others by the heat flux, and we gave that sum's delta function a Gaussian's standard deviation of 1.1 meV, which is four spacings of the lower half of the modes. The modes have Bose–Einstein statistics, and the structure is frozen at every temperature. Anharmonicity, the long free paths of sound waves, any electrons' heat and a film's interfaces are left out.", "known_error": "It usually reads low, and it failed its check on films. For about 55 bulk oxide glasses at room temperature, it gave a median 0.8 of the measured value, and 0.65 to 1.1 for eight in ten. About a quarter of those were measured as diffusivities, which we multiplied by our own heat capacities. For 19 oxide and nitride films the median was 0.8 too, but that range was 0.5 to 1.6, and it predicted the changes between one laboratory's films no better than assuming none. In–Zn and In–Ga–Zn oxides read 0.45 to 0.75, and no oxide of Hf or Zr could be checked. Other temperatures are nearly unchecked, and the cold values can be much lower still, as Si₃N₄'s was at 100 K.", "cautions": ["Some of these results are doubtful; see the notes after them."], "at_300_k_w_per_m_k": 0.92, "along_x_y_and_z_at_300_k_w_per_m_k": [0.906, 0.958, 0.895], "by_temperature_w_per_m_k": {"100 K": 0.459, "150 K": 0.638, "200 K": 0.766, "250 K": 0.856, "300 K": 0.92, "400 K": 0.997, "500 K": 1.04, "600 K": 1.07}, "notes_on_the_results": {"cautions": ["In this cell, the Bragg reflections are near or over our limit for a glass, so there may be some crystalline order."]}}, "dielectric_response": {"method": "Perturbation theory in r²SCAN+rVV10 by our DFT code, on a shifted 2×2×2 mesh, with the ions' part from the harmonic modes at Γ. One soft mode can dominate that part in a cell.", "known_error": "These weren't themselves checked against measurements. In 356 oxide cells both constants were a median 2% above those of a method in VASP, whose static constant erred by about 25% against measured oxides. That one was 1.6 to 1.8 times too high for five of nine films with much La or Zr, and only 0.4 to 0.6 of the four highest measured constants, those of Nb₂O₅, SrTa₂O₆, LaLuO₃ and a bismuth borate.", "electronic_dielectric_constant": 4.38, "static_dielectric_constant": 21.0, "mean_born_charges_e": {"Hf": 4.86, "O": -2.51, "Ti": 4.49, "Y": 3.96, "Zr": 5.07}}, "run_times": ["r²SCAN+rVV10 relaxation, perturbation theory with a field and Allen–Feldman sums in our DFT code (101 atoms): 688 s on 16 vCPUs (AMD EPYC)."]}